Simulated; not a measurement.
{"formula": "C", "crystal": "diamond", "space_group": "Fd-3m", "property": "how much a point defect lowers the lattice thermal conductivity", "of": {"defect": "Co on C's site", "site": "8a (0.125, 0.125, 0.125)", "charge": 0, "unpaired_electrons": 1, "masses_amu": {"Co": 58.9, "C": 12.0}, "1e20_per_cm3_as_percent_of_the_atoms": 0.056}, "method": {"programs": "VASP 6.6.1, with our own scripts for the relaxations and force constants", "steps": ["The defect's spin and starting structure were taken from a separate search of ours in VASP, among several structures. By that search's energies in r²SCAN, set against HSE06's band edges, this is its stable charge for Fermi levels from 2.18 to 3.54 eV above the valence-band top, in a gap of 5.3 eV.", "The aim was to relax it in r²SCAN in supercells of 64 and 216 sites, and in HSE06 and PBEsol in 64, and to take its force constants from moving the nearby atoms by ±0.02 Å, for its scattering of phonons. The runs have a cutoff of 420 eV and one k-point, away from Γ, but for r²SCAN's relaxation in the small supercell, which has 4 symmetric ones."], "sites_in_the_supercells": {"small": 64, "large": 216}}, "no_result": "Its force constants in r²SCAN, in the small supercell, leave one distortion unstable, but relaxing along that gained under 1 meV. So either its well is too flat for these force constants to resolve, or the single k-point has softened it, and no harmonic scattering rates can be given.", "structure": {"host": {"cell_in_Å": {"r²SCAN": {"a": 3.561}, "HSE06": {"a": 3.543}, "PBEsol": {"a": 3.555}}, "sites_in_r²SCAN": [["C", "8a", 0.125, 0.125, 0.125]], "origin_choice": 2, "starting_structure": "a measured one from the Crystallography Open Database"}}, "run_times": ["r²SCAN relaxation in VASP, 3 runs (64 atoms): 326 to 671 s each on 32 vCPUs (AMD EPYC).", "r²SCAN relaxation in VASP, 3 runs (64 atoms): 54 to 82 s each on 16 vCPUs (AMD EPYC, Intel Xeon).", "r²SCAN force constants in VASP, 3 runs (64 atoms): 2,131 to 2,317 s each on 16 vCPUs (AMD EPYC, Intel Xeon).", "the change in the force constants, and the supercell's stability, 3 runs: 1 to 2 s each on 4 vCPUs (AMD EPYC, Intel Xeon)."]}